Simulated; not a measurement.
{"formula": "Hg3ZnS4", "space_group": "P-43m", "property": "point defect", "of": {"defect": "F on S's site"}, "method": {"name": "r²SCAN+rVV10 supercell at one k-point, searched from several starting structures in PBEsol, corrected for its size, and set against HSE06's band edges", "program": "VASP 6.6.1, with our DFT code for the band edges and the permittivity, and pydefect 0.10.1 for the correction", "known_error": "Twenty donors' levels were 0.15 eV from measured ones on average, but the seven deeper than 0.1 eV were 0.4 off and the worst 1.4; formation energies were 0.5 eV off for Schottky and Frenkel pairs, nearly all in halides, and a like calculation of neutral oxygen vacancies was 0.8 eV off."}, "notes": ["Charges from +1 to −3 were calculated, in a supercell of 48 atoms whose images lie 10.0 Å apart. There, at one mean-value k-point, away from Γ, VASP relaxed 22 defect structures with PBEsol, and then, with r²SCAN+rVV10, the best at each charge that the defect held. A relaxation stops, often at its first step in the second functional, once it is predicted to gain under 4 meV more in the first or 8 meV in the second, and that gain is counted. One that runs out of steps may have up to 50 meV left. The size correction (after Kumagai and Oba) uses a static permittivity of 18.5, from our DFT code's perturbation theory with r²SCAN. That functional gives this crystal a direct gap of only 0.44 eV, so the permittivity is a rough one, from a coarse k-mesh that avoids the points of high symmetry.", "Only the nearest neighbours are listed, so longer bonds may be left out."], "caution": "Some of these results are doubtful; see the notes after them.", "structure": {"cell": {"a": 5.757}, "sites": [["Hg", "3c", 0, 0.5, 0.5], ["Zn", "1a", 0, 0, 0], ["S", "4e", 0.2343, 0.2343, 0.2343]], "relaxed_in": "r²SCAN+rVV10", "starting_structure": "a calculated one from the Alexandria database"}, "values": {"host_band_gap_eV": 1.04, "stable_charges": [1, 0], "transition_levels": [{"charges": "+1/0", "above_valence_band_eV": 1.04, "below_conduction_band_eV": 0.0, "kind": "shallow donor"}], "formation_energy_with_fermi_level_at_valence_band_top_eV": {"+1": -0.07, "0": 0.98, "-1": 2.21}, "formation_energy_with_fermi_level_in_mid_gap_eV": 0.46, "growth_for_these_energies": {"favours_the_defect": "most", "chemical_potentials_from_elements_at_0_K_eV": {"F": -3.2, "S": -0.48}, "in_equilibrium_with": ["the phases into which the crystal would decompose, in its place", "elemental Hg", "solid HgS from the Materials Project", "solid ZnS from the Materials Project", "solid ZnF₂ from the Materials Project"]}}, "ground_state": {"method": "r²SCAN+rVV10", "program": "our DFT code", "energy_above_hull_meV_per_atom": 42, "magnetic_order": "none"}, "notes_on_the_results": {"notes": ["Aligned by the mean electrostatic potential, HSE06's valence-band top lies 0.35 eV below r²SCAN+rVV10's, and its conduction-band bottom 0.30 eV above r²SCAN+rVV10's, whose gap is 0.40 eV with the supercell's settings. These values leave out spin–orbit coupling, which narrows the ground state's gap by 0.04 eV. Unless it is said below, a deep level stays put while those edges move, so its depth changes by that edge's shift.", "The level (+1/0) is shallow: no deeper state of its electron was found by a search that began in PBEsol, and a hydrogen-like model with a calculated band mass of 0.085 free-electron masses binds it by under 0.01 eV. No negative state was found to be stable in the gap (though the crossing (+1/−1) lies only 0.09 eV inside the conduction band).", "At a charge of +1, it has 1 Zn at 1.92 Å, where S had 1 Zn at 2.34 Å and 3 Hg at 2.55 Å (of which 3 Hg are now 2.91 to 2.97 Å away).", "At a charge of −1 it or the atoms near it can rearrange, but the best such structure that was found misses being stable by 0.19 eV where it comes nearest: it has 1 Zn at 1.92 Å and 1 Hg at 2.48 Å, where S had 1 Zn at 2.34 Å and 3 Hg at 2.55 Å (of which 2 Hg are now 2.89 Å away), and lies 1.3 Å off the site, and 2 Hg atoms have moved 0.7 to 0.8 Å towards the defect's site.", "These energies put the crystal 42 meV per atom above its competing phases of other formulas, so it is taken as level with them, which narrows the chemical potentials' range or fixes them.", "With the Fermi level at the valence-band top, the formation energy is 4.40 eV at a charge of −2 and 6.34 eV at −3. By these runs those charges are never stable, and in a larger cell the defect may not keep them.", "F₂ is taken as no richer than at 1000 K and 1 bar, and all else is at 0 K. With the Fermi level less than 0.07 eV above the valence-band top its energy is below zero, so it would form until it had pushed the Fermi level back.", "The remaining notes are on the crystal's structure and ground state.", "In r²SCAN+rVV10, a gap as narrow as this crystal's is often half the real one, or less."]}, "run_times": {"this_property": ["Our DFT code, r²SCAN single point, 2 runs (8 atoms): 4 s (54 k-points) and 6 s (256 k-points) on 4 vCPUs (AMD EPYC).", "Our DFT code, r²SCAN single point with band energies, 3 runs (8 atoms): from 5 s (128 k-points, bands at 2 k-points) to 12 s (128 k-points, bands at 48 k-points) on 4 vCPUs (AMD EPYC), summing to 25 s.", "Our DFT code, HSE06 single point with band energies (8 atoms, 5×5×5 k-mesh, bands at 2 k-points): 45 s on 16 vCPUs (AMD EPYC).", "Our DFT code, r²SCAN DFPT permittivity and Born charges with their ground state (8 atoms, 54 k-points): 1.7 min on 4 vCPUs (AMD EPYC).", "Our DFT code, r²SCAN DFPT Γ-point phonons with their ground state (8 atoms, 54 k-points): 9.4 min on 4 vCPUs (AMD EPYC).", "pydefect, finite-size charge corrections, 24 runs: 2 to 3 s each on 4 vCPUs (AMD EPYC), summing to 59 s.", "Its runs, timed or not, include those on the perfect crystal, and any on an element, but not those behind its hull of competing phases."]}}